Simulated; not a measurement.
{"material": "WB on SiGe(001)", "family": "metallic compounds on silicon and germanium", "design": {"semiconductor": "SiGe", "face": "(001)", "contact": "WB"}, "name": "WB on SiGe(001)", "semiconductor": "SiGe", "semiconductor_face": "(001)", "contact": "WB", "contact_structure": "relaxed from COD 9008954", "contact_space_group": "I4_1/amd", "spin": "none, so any magnetic order is left out", "terminating_element": null, "segregated_element": null, "method": "Periodic cells of alternating semiconductor and contact, each with two interfaces and its own orientation of the contact, which takes the strain. The learned potential PET-MAD chose each cell's endings and arrangement. Our DFT code then relaxed all but the semiconductor's middle in r²SCAN (PAW, 480 eV). A barrier joins r²SCAN's Fermi level to the bulk's HSE06 band edges through the electrostatic potential in that middle, with spin–orbit coupling in the valence edge. It and the interface energy are means of the cell's two interfaces. The interface energy is against the bulk semiconductor and the strained contact, whose strain energy is the learned potential's, at the chemical potentials given, which are in the middle of any range that is left free, and against the pure element for any added atoms. That with no reservoir has each cell at the potentials that favour it least, of those that the two crystals allow. A relaxation has settled once its forces are under 0.12 eV/Å and the next step promises under 0.03 eV, or once they are under 0.35 eV/Å and two steps have gained under 0.03 eV.", "check_against_measurements": {"summary": "This method failed its comparison with measurements on such contacts. Against published barriers of 12 compound contacts on Si and Ge, half of them sputtered nitrides and most with one reading, it was 0.30 eV off (root mean square). The difference between two contacts was 0.36 eV off, which is worse than the 0.26 eV of predicting none, and had the right sign in only 7 of 18 pairs that differ by 0.2 eV or more. Three of the nitrides, including the worst miss, had an amorphous layer at the interface, which the calculation lacks, but it fails without them too. SiGe and interface energies are unchecked. So these values are this method's, and aren't known to be a real contact's.", "properties": {}}, "notes": ["with one cell, the barrier is that of the arrangement found, and another search could give a different one", "every interface is clean and at 0 K; the search lets the outer 3 to 4 Å of each crystal mix, which for a reactive metal can take up most or all of the contact, as that may be only 11 Å thick", "the search is short and can miss the lowest arrangement, and the barriers have no image lowering or band bending", "the k-mesh is shifted to leave out the zone's centre, so states at a band's very edge aren't sampled; a negative barrier means that the Fermi level lies in the band, and its size is rough", "VASP supplied the band edges' small steps from the k-mesh to the true extrema, and the spin–orbit shift", "SiGe is an ordered crystal, which stands for the alloy with equal parts"], "electron_barrier_eV": 0.77, "hole_barrier_eV": 0.27, "hse06_band_gap_eV": 1.03, "interface_energy_J_per_m2": 1.92, "interface_energy_with_no_reservoir_J_per_m2": 1.92, "values_are": "means over the cells", "cells_without_a_result": 0, "barrier_standard_error_eV": 0.14, "barrier_standard_error_is": "from the 0.14 eV by which such a contact's cells usually scatter", "chemical_potentials_against_the_elements_eV": {"Si": 0.01, "Ge": 0.01, "W": -0.38, "B": -0.38}, "cells": [{"contact_face": "(001)", "contact_strains_percent": [-0.9, -0.9], "area_angstrom2": 76.9, "formula": "B48Ge41Si46W48", "electron_barrier_eV": 0.77, "hole_barrier_eV": 0.27, "interface_energy_J_per_m2": 1.92, "rough_electron_barriers_at_the_semiconductors_upper_and_lower_faces_from_the_field_in_its_middle_eV": [0.67, 0.86], "depth_of_the_deepest_atom_whose_bonding_differs_from_the_bulks_angstrom": 4.1, "k_mesh": [4, 4, 1], "largest_force_eV_per_angstrom": 0.069, "relaxation_settled": true, "thickest_mixed_layer_angstrom": 0.0, "contact_atoms": 96, "contact_atoms_over_3.6_angstrom_from_the_semiconductors": 57, "structure_from_the_learned_potential": {"lattice_angstrom": [[3.921, 7.841, 0.0], [-7.841, 3.921, 0.0], [4.167, -0.69, 36.347]], "species": ["W", "W", "W", "W", "W", "W", "W", "W", "B", "B", "B", "B", "B", "B", "B", "B", "B", "B", "B", "B", "B", "B", "B", "B", "W", "W", "W", "W", "W", "W", "W", "W", "Si", "Si", "Si", "Si", "Si", "Si", "Ge", "Ge", "Ge", "Ge", "Ge", "Si", "Si", "Si", "Si", "Si", "Ge", "Ge", "Ge", "Ge", "Ge", "Si", "Si", "Si", "Si", "Si", "Ge", "Ge", "Ge", "Ge", "Ge", "Si", "Si", "Si", "Si", "Si", "Ge", "Ge", "Ge", "Ge", "Ge", "Si", "Si", "Si", "Si", "Si", "Ge", "Ge", "Ge", "Ge", "Ge", "Si", "Si", "Si", "Si", "Si", "Ge", "Ge", "Ge", "Ge", "Ge", "Si", "Si", "Si", "Si", "Si", "Ge", "Ge", "Ge", "Ge", "Ge", "Si", "Si", "Si", "Si", "Si", "Ge", "Ge", "Ge", "Si", "Ge", "Ge", "Ge", "Si", "Si", "Si", "Si", "W", "W", "W", "W", "W", "W", "W", "W", "B", "B", "B", "B", "B", "B", "B", "B", "B", "B", "B", "B", "B", "B", "B", "B", "W", "W", "W", "W", "W", "W", "W", "W", "W", "W", "W", "W", "W", "W", "W", "W", "B", "B", "B", "B", "B", "B", "B", "B", "B", "B", "B", "B", "B", "B", "B", "B", "W", "W", "W", "W", "W", "W", "W", "W"], "cartesian_positions_angstrom": [[-5.41, 3.45, -16.012], [-1.484, 1.495, -16.009], [-4.424, 10.309, -16.009], [-0.514, 8.346, -16.005], [-2.461, 4.435, -16.009], [-6.384, 6.39, -16.006], [0.473, 5.414, -16.006], [-3.436, 7.376, -16.0], [-3.449, 2.472, -15.308], [1.441, 7.357, -15.303], [-4.422, 5.41, -15.302], [-5.393, 8.368, -15.298], [-7.359, 4.428, -15.276], [-0.512, 3.457, -15.274], [-2.473, 9.34, -15.269], [-1.48, 6.383, -15.262], [0.964, 8.849, -14.312], [-4.915, 6.875, -14.306], [-3.935, 3.942, -14.299], [-1.975, 7.86, -14.272], [-0.012, 1.982, -14.232], [-2.953, 10.78, -14.218], [-0.998, 4.944, -14.212], [1.946, 5.902, -14.194], [2.919, 7.876, -13.592], [0.973, 3.93, -13.584], [-0.967, 9.805, -13.555], [-2.983, 5.916, -13.54], [-1.99, 3.001, -13.525], [-5.879, 4.877, -13.526], [-3.932, 8.834, -13.504], [-0.014, 6.892, -13.5], [-5.026, 6.976, -12.106], [1.074, 8.75, -12.103], [-1.972, 7.869, -12.085], [-3.93, 3.917, -11.953], [-7.409, 4.182, -11.554], [-0.466, 3.662, -11.549], [-0.029, 5.898, -10.816], [-3.882, 9.791, -10.795], [-3.955, 5.785, -10.312], [-3.883, 2.077, -10.28], [-0.004, 1.963, -10.014], [1.959, 5.882, -9.311], [-1.868, 5.967, -9.146], [-2.052, 9.721, -9.131], [-5.839, 5.856, -8.816], [-1.999, 1.994, -8.8], [1.996, 4.024, -7.676], [1.924, 7.741, -7.672], [-1.961, 7.839, -7.654], [-5.898, 3.813, -7.609], [-1.943, 4.041, -7.608], [-0.011, 7.821, -6.25], [-3.921, 3.922, -6.238], [-3.912, 7.862, -6.251], [-0.032, -0.027, -6.252], [0.032, 3.95, -6.253], [-3.921, 1.96, -4.852], [-3.921, 5.881, -4.852], [-3.921, 9.802, -4.852], [0.0, 1.96, -4.852], [0.0, 5.881, -4.852], [1.96, 5.881, -3.465], [-1.96, 1.96, -3.465], [-1.96, 5.881, -3.465], [-1.96, 9.802, -3.465], [-5.881, 5.881, -3.465], [1.96, 7.841, -2.079], [-1.96, 3.921, -2.079], [-1.96, 7.841, -2.079], [-5.881, 3.921, -2.079], [1.96, 3.921, -2.079], [-3.921, 7.841, -0.693], [0.0, 0.0, -0.693], [0.0, 3.921, -0.693], [0.0, 7.841, -0.693], [-3.921, 3.921, -0.693], [-3.921, 9.802, 0.693], [0.0, 1.96, 0.693], [0.0, 5.881, 0.693], [-3.921, 1.96, 0.693], [-3.921, 5.881, 0.693], [-1.96, 5.881, 2.079], [-1.96, 9.802, 2.079], [-5.881, 5.881, 2.079], [1.96, 5.881, 2.079], [-1.96, 1.96, 2.079], [-1.96, 7.841, 3.465], [-5.881, 3.921, 3.465], [1.96, 3.921, 3.465], [1.96, 7.841, 3.465], [-1.96, 3.921, 3.465], [0.0, 3.921, 4.852], [0.0, 7.841, 4.852], [-3.921, 3.921, 4.852], [-3.921, 7.841, 4.852], [0.0, 0.0, 4.852], [-0.017, 5.921, 6.22], [-3.909, 1.937, 6.196], [-3.862, 5.89, 6.34], [-3.929, 9.761, 6.227], [-0.003, 1.976, 6.302], [-1.979, 9.159, 7.499], [1.939, 6.065, 7.594], [-5.87, 5.408, 7.628], [-1.839, 6.694, 7.651], [-1.994, 2.191, 7.714], [-5.921, 3.257, 8.93], [-3.396, 3.735, 9.027], [1.718, 8.051, 8.982], [-0.452, 6.612, 9.634], [1.53, 4.908, 9.624], [-5.834, 6.465, 9.707], [-3.333, 8.56, 10.11], [-2.502, 5.661, 10.305], [-1.105, 2.758, 10.315], [-0.235, 9.559, 10.351], [3.721, 7.68, 10.355], [-0.305, 4.784, 11.708], [-2.204, 10.586, 11.75], [-1.259, 7.66, 11.767], [-3.161, 3.69, 11.794], [1.732, 8.645, 11.778], [-4.204, 6.666, 11.822], [0.708, 1.775, 11.825], [2.706, 5.711, 11.828], [-5.156, 4.69, 12.482], [0.728, 6.698, 12.484], [1.677, 3.763, 12.516], [-1.227, 2.77, 12.537], [-2.239, 5.695, 12.543], [-0.258, 9.6, 12.541], [-3.202, 8.638, 12.535], [3.674, 7.655, 12.571], [1.199, 5.218, 13.515], [0.232, 8.14, 13.529], [-4.669, 3.242, 13.536], [-1.729, 4.232, 13.547], [-5.66, 6.192, 13.559], [-2.712, 7.174, 13.559], [-3.67, 10.11, 13.562], [-0.753, 1.288, 13.575], [-0.746, 6.188, 14.246], [0.222, 3.264, 14.256], [-3.693, 5.2, 14.265], [-6.616, 4.219, 14.268], [-2.707, 2.262, 14.272], [-4.671, 8.155, 14.273], [2.192, 7.169, 14.273], [-1.728, 9.135, 14.274], [1.208, 5.211, 16.07], [-5.652, 6.192, 16.071], [-2.712, 7.17, 16.071], [-1.732, 4.23, 16.07], [-0.75, 1.289, 16.073], [-3.691, 10.11, 16.075], [-4.67, 3.25, 16.075], [0.229, 8.149, 16.07], [0.229, 3.252, 16.78], [-6.63, 4.23, 16.782], [-3.692, 5.21, 16.781], [-2.71, 2.268, 16.784], [2.189, 7.17, 16.782], [-4.672, 8.15, 16.784], [-1.73, 9.128, 16.784], [-0.752, 6.189, 16.779], [1.701, 3.741, 17.82], [-5.16, 4.722, 17.821], [-2.22, 5.7, 17.82], [-1.24, 2.761, 17.821], [3.661, 7.661, 17.822], [-3.199, 8.64, 17.824], [-0.259, 9.619, 17.823], [0.72, 6.68, 17.82], [-0.259, 4.722, 18.536], [0.72, 1.779, 18.534], [-4.179, 6.681, 18.535], [-3.201, 3.74, 18.536], [1.7, 8.639, 18.537], [2.68, 5.701, 18.537], [-2.22, 10.602, 18.535], [-1.238, 7.658, 18.535]]}, "structure_relaxed_in_r2scan": {"lattice_angstrom": [[3.921, 7.841, 0.0], [-7.841, 3.921, 0.0], [4.168, -0.709, 36.335]], "species": ["W", "W", "W", "W", "W", "W", "W", "W", "B", "B", "B", "B", "B", "B", "B", "B", "B", "B", "B", "B", "B", "B", "B", "B", "W", "W", "W", "W", "W", "W", "W", "W", "Si", "Si", "Si", "Si", "Si", "Si", "Ge", "Ge", "Ge", "Ge", "Ge", "Si", "Si", "Si", "Si", "Si", "Ge", "Ge", "Ge", "Ge", "Ge", "Si", "Si", "Si", "Si", "Si", "Ge", "Ge", "Ge", "Ge", "Ge", "Si", "Si", "Si", "Si", "Si", "Ge", "Ge", "Ge", "Ge", "Ge", "Si", "Si", "Si", "Si", "Si", "Ge", "Ge", "Ge", "Ge", "Ge", "Si", "Si", "Si", "Si", "Si", "Ge", "Ge", "Ge", "Ge", "Ge", "Si", "Si", "Si", "Si", "Si", "Ge", "Ge", "Ge", "Ge", "Ge", "Si", "Si", "Si", "Si", "Si", "Ge", "Ge", "Ge", "Si", "Ge", "Ge", "Ge", "Si", "Si", "Si", "Si", "W", "W", "W", "W", "W", "W", "W", "W", "B", "B", "B", "B", "B", "B", "B", "B", "B", "B", "B", "B", "B", "B", "B", "B", "W", "W", "W", "W", "W", "W", "W", "W", "W", "W", "W", "W", "W", "W", "W", "W", "B", "B", "B", "B", "B", "B", "B", "B", "B", "B", "B", "B", "B", "B", "B", "B", "W", "W", "W", "W", "W", "W", "W", "W"], "cartesian_positions_angstrom": [[-5.406, 3.432, -16.003], [-1.484, 1.48, -15.997], [-4.421, 10.288, -15.996], [-0.514, 8.343, -16.008], [-2.462, 4.43, -16.004], [-6.382, 6.378, -15.998], [0.475, 5.413, -15.998], [-3.432, 7.36, -16.008], [-3.454, 2.457, -15.283], [1.439, 7.346, -15.271], [-4.413, 5.404, -15.282], [-5.386, 8.357, -15.273], [-7.353, 4.417, -15.248], [-0.515, 3.443, -15.25], [-2.465, 9.324, -15.24], [-1.48, 6.376, -15.241], [0.964, 8.84, -14.286], [-4.908, 6.863, -14.286], [-3.932, 3.93, -14.285], [-1.973, 7.849, -14.268], [-0.014, 1.969, -14.249], [-2.952, 10.772, -14.209], [-0.992, 4.928, -14.21], [1.946, 5.89, -14.203], [2.931, 7.848, -13.584], [0.965, 3.931, -13.583], [-0.982, 9.788, -13.516], [-2.963, 5.91, -13.514], [-1.982, 2.989, -13.516], [-5.885, 4.872, -13.517], [-3.939, 8.833, -13.501], [-0.009, 6.869, -13.498], [-5.099, 6.974, -12.057], [1.159, 8.719, -12.057], [-1.976, 7.85, -12.014], [-3.933, 3.93, -11.891], [-7.403, 4.163, -11.519], [-0.46, 3.689, -11.516], [-0.044, 5.942, -10.779], [-3.894, 9.751, -10.777], [-4.002, 5.791, -10.284], [-3.857, 2.066, -10.287], [-0.007, 1.965, -10.013], [1.952, 5.886, -9.286], [-1.907, 5.995, -9.136], [-2.028, 9.697, -9.136], [-5.868, 5.85, -8.773], [-1.988, 1.998, -8.775], [1.993, 4.028, -7.655], [1.919, 7.742, -7.654], [-1.964, 7.845, -7.629], [-5.908, 3.795, -7.604], [-1.942, 4.053, -7.605], [-0.011, 7.822, -6.24], [-3.924, 3.921, -6.24], [-3.917, 7.862, -6.24], [-0.035, -0.03, -6.245], [0.029, 3.952, -6.246], [-3.921, 1.96, -4.852], [-3.921, 5.881, -4.852], [-3.921, 9.802, -4.852], [0.0, 1.96, -4.852], [0.0, 5.881, -4.852], [1.96, 5.881, -3.465], [-1.96, 1.96, -3.465], [-1.96, 5.881, -3.465], [-1.96, 9.802, -3.465], [-5.881, 5.881, -3.465], [1.96, 7.841, -2.079], [-1.96, 3.921, -2.079], [-1.96, 7.841, -2.079], [-5.881, 3.921, -2.079], [1.96, 3.921, -2.079], [-3.921, 7.841, -0.693], [0.0, 0.0, -0.693], [0.0, 3.921, -0.693], [0.0, 7.841, -0.693], [-3.921, 3.921, -0.693], [-3.921, 9.802, 0.693], [0.0, 1.96, 0.693], [0.0, 5.881, 0.693], [-3.921, 1.96, 0.693], [-3.921, 5.881, 0.693], [-1.96, 5.881, 2.079], [-1.96, 9.802, 2.079], [-5.881, 5.881, 2.079], [1.96, 5.881, 2.079], [-1.96, 1.96, 2.079], [-1.96, 7.841, 3.465], [-5.881, 3.921, 3.465], [1.96, 3.921, 3.465], [1.96, 7.841, 3.465], [-1.96, 3.921, 3.465], [0.0, 3.921, 4.852], [0.0, 7.841, 4.852], [-3.921, 3.921, 4.852], [-3.921, 7.841, 4.852], [0.0, 0.0, 4.852], [-0.015, 5.923, 6.211], [-3.903, 1.943, 6.176], [-3.882, 5.878, 6.35], [-3.946, 9.769, 6.22], [-0.03, 2.005, 6.299], [-1.957, 9.165, 7.412], [1.924, 6.064, 7.603], [-5.919, 5.415, 7.624], [-1.848, 6.721, 7.58], [-2.02, 2.184, 7.71], [-5.93, 3.259, 8.859], [-3.466, 3.632, 9.067], [1.843, 8.054, 8.996], [-0.58, 6.501, 9.612], [1.49, 4.924, 9.642], [-5.871, 6.467, 9.728], [-3.359, 8.512, 10.097], [-2.622, 5.589, 10.273], [-1.104, 2.71, 10.365], [-0.2, 9.468, 10.352], [3.784, 7.654, 10.355], [-0.277, 4.712, 11.799], [-2.193, 10.572, 11.804], [-1.239, 7.624, 11.784], [-3.173, 3.663, 11.849], [1.728, 8.6, 11.812], [-4.208, 6.638, 11.853], [0.724, 1.735, 11.875], [2.685, 5.672, 11.864], [-5.146, 4.664, 12.536], [0.731, 6.66, 12.518], [1.684, 3.723, 12.56], [-1.224, 2.724, 12.595], [-2.225, 5.667, 12.577], [-0.249, 9.563, 12.585], [-3.191, 8.613, 12.561], [3.674, 7.617, 12.599], [1.202, 5.185, 13.557], [0.241, 8.104, 13.552], [-4.668, 3.218, 13.568], [-1.728, 4.197, 13.581], [-5.648, 6.157, 13.583], [-2.704, 7.152, 13.573], [-3.66, 10.078, 13.578], [-0.757, 1.249, 13.608], [-0.746, 6.162, 14.295], [0.226, 3.219, 14.314], [-3.684, 5.178, 14.305], [-6.617, 4.19, 14.314], [-2.707, 2.233, 14.315], [-4.661, 8.133, 14.306], [2.198, 7.137, 14.314], [-1.723, 9.103, 14.317], [1.21, 5.185, 16.084], [-5.648, 6.16, 16.085], [-2.708, 7.14, 16.087], [-1.729, 4.204, 16.087], [-0.742, 1.256, 16.094], [-3.687, 10.086, 16.09], [-4.666, 3.224, 16.096], [0.238, 8.117, 16.088], [0.232, 3.221, 16.79], [-6.625, 4.202, 16.801], [-3.686, 5.181, 16.801], [-2.703, 2.242, 16.795], [2.196, 7.143, 16.798], [-4.667, 8.121, 16.79], [-1.726, 9.1, 16.789], [-0.747, 6.163, 16.792], [1.705, 3.714, 17.847], [-5.154, 4.694, 17.858], [-2.217, 5.67, 17.852], [-1.236, 2.731, 17.85], [3.668, 7.634, 17.859], [-3.194, 8.612, 17.848], [-0.256, 9.59, 17.85], [0.721, 6.65, 17.855], [-0.258, 4.688, 18.558], [0.726, 1.759, 18.562], [-4.175, 6.656, 18.566], [-3.195, 3.706, 18.57], [1.7, 8.615, 18.566], [2.688, 5.668, 18.558], [-2.214, 10.568, 18.565], [-1.234, 7.636, 18.561]]}}], "run_times": ["structure search with the learned potential PET-MAD, 2 runs (183 to 230 atoms): 1,461 to 1,784 s each on 16 vCPUs (AMD EPYC).", "r²SCAN relaxation in our DFT code (183 atoms): 245 s on 16 vCPUs (AMD EPYC).", "r²SCAN single point in our DFT code (183 atoms): 1,647 s on 16 vCPUs (Intel Xeon)."]}